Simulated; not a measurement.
{"fragment": "CH3CH(CH3)OH", "formula": "C3H8O", "covered_by": "CH2CHCH2*, 3 in the cell, or 2.9 a nm²", "face": "Ru(0001)", "about": "Part of a network of reactions for the thermal atomic layer deposition of Ru on itself. The slab was cut from the crystal at rev-vdW-DF2's lattice (a = 2.711, c = 4.276 Å), and is 6.4 Å thick, with its lowest 50% of atoms held. In rev-vdW-DF2's tests of this slab with Cl, CO and an adatom, a finer k-mesh than the energies' moved an energy of adsorption by up to 0.01 eV (0.5%), a wider cell (where the site was the same) by 0.01 eV (0.6%), and more held layers by 0.07 eV (3.3%), where the percentages are of those energies' mean size.", "method": "Plane-wave PAW DFT in our DFT code. rev-vdW-DF2 made the structures and vibrations, from starts that learned potentials proposed, and r²SCAN+rVV10, optB88-vdW and RPBE are single points on those structures. optB88-vdW is close kin to rev-vdW-DF2, so their agreement shows little. RPBE has no dispersion, so it binds large fragments too weakly, to the slab and to each other. A star marks what is adsorbed. Energies are electronic, with no zero-point energy unless they say so. PET-MAD ran with D3 dispersion. The slab is Ru64, with its lowest 32 atoms held, in a cell of 1.02 nm² by 25 Å, with a dipole correction. Its k-mesh is 2×2 shifted for structures and 3×3 shifted for energies, which are extrapolated from a Gaussian smearing of 0.2 eV. Each energy had a search for lower electronic states. rev-vdW-DF2's also tested for a magnet, and the other methods have spin only where it found one. In a bond or a structure the slab's atoms are marked (s) and the layer's (l), and z is from the slab's highest atom under the layer alone. Atoms count as bonded within 1.22 times the sum of their covalent radii plus 0.1 Å, and hollows of different stacking aren't told apart. Wavenumbers are with the slab held still, so by the reduced mass the stretch of a bond to one of its atoms is too low, by up to about half where that atom is much the lighter. The layer is held still too, so the stretch of a heavy atom's bond to one of its light atoms can be several times too low. The layer's copies are spectators, and whatever the equation names is added to them. Every structure has that same count, which stay whole on the slab but are arranged anew, and its energy is taken against the layer alone, as its own search arranged it, which needn't be the lowest way. What is added can squeeze the spectators into the rest of a small cell, which can cost more than on a wide face at this coverage. Only a metal atom that is added, bare or in a complex, may bond to spectators, and not if one of its ligands is their like. Any other bond to one counts as another species, and so as another step. Whether such a layer would form, or last at a process's temperature, isn't tested here.", "the_layer_alone_in_rev-vdW-DF2": {"copies_by_their_bonds": {"C to 1 Ru (×3)": 2, "C to 1 Ru; C to 2 Ru (×2)": 1}}, "known_errors": ["Against 9 binding energies of H, O and small molecules on Ru, Rh and Ir, derived from measurements, the mean absolute error was 0.33 eV (29% of the mean size) in rev-vdW-DF2, 0.49 (43%) in r²SCAN+rVV10, 0.33 (29%) in optB88-vdW and 0.29 (25%) in RPBE. In rev-vdW-DF2, all of them were too strong. RPBE's error is mostly that of NH₃ and two alkanes, which it binds too weakly or not at all. In rev-vdW-DF2, 7 differences between them of over 0.2 eV (0.61 on average) were 25% off, and 100% had the right sign. So rev-vdW-DF2 missed our pass mark (0.2 eV and 25%, with differences under 50% off and 85% right in sign). Trends between faces are barely tested. No measured case had a halogen, a precursor or a large ligand, or was on Mo or a compound.", "That check is of clean faces. Among spectators only two values were checked, water's binding among O on Ru and CO's barrier to burning among O on Rh (with 0.44 of a layer, against the measured 0.5), and the mean absolute error was 0.18 eV (20% of the mean size) in rev-vdW-DF2, 0.33 (37%) in r²SCAN+rVV10, 0.18 (21%) in optB88-vdW and 0.27 (30%) in RPBE. These are too few for a pass.", "A lower arrangement may exist. A fragment that is no step's reactant has seldom had such a start.", "Of 161 random states and tops on covered faces, a search twice as long from another seed found one lower by over 0.1 eV for 29 (18%), by 1.12 eV at most, and only a higher one for 25. It found one for 1 of the 2 that had none.", "In 14 random cases with no spin in the narrower cells, VASP's r²SCAN+rVV10 gave the saddles' heights over their two ends within 0.008 eV of this program's on average (1.0% of their mean size), and 0.04 eV at worst."], "search": "The learned potential PET-MAD relaxed 72 starts, and then 48 changes to the lowest. Some were set aside, as a spectator broke up (1 start). Another learned potential relaxed the lowest again. DFT relaxed 5 of the proposed structures.", "reaction": "CH3CH(CH3)OH(g) → CH3CH(CH3)OH*", "its_energy_eV": {"covered": {"rev-vdW-DF2": -0.68, "r²SCAN+rVV10": -0.83, "optB88-vdW": -0.79, "RPBE": 0.51, "range": "1.34 eV, 191% of their mean size (0.15 eV without RPBE)", "signs": "differ, but only by RPBE's"}, "clean": {"rev-vdW-DF2": -0.91, "r²SCAN+rVV10": -1.1, "optB88-vdW": -0.97, "RPBE": -0.02}}, "rise_from_the_clean_face_eV": {"rev-vdW-DF2": 0.23, "r²SCAN+rVV10": 0.27, "optB88-vdW": 0.18, "RPBE": 0.53, "range": "0.35 eV, 116% of their mean size (0.09 eV without RPBE)", "signs": "agree"}, "in_rev-vdW-DF2": {"bonded": "no bond to the slab", "bonded_on_the_clean_face": "O to 1 Ru", "bonds_to_the_slab_Å": "none, and the nearest contact is 2.44 Å", "own_bonds_Å": {"C1–C5": 1.51, "C5–C7": 1.52, "C5–O11": 1.45}, "bader_charge_e": -0.04, "bader_charges_e": {"C1": 0.02, "C5": 0.46, "C7": 0.02, "O11": -1.05}, "work_function_eV": {"the_layer_alone": 3.92, "with_it": 3.64}, "wavenumbers_cm-1": "52 67 70 99 106 170 234 269 361 412 480 540 797 895 907 925 1061 1090 1144 1208 1298 1327 1349 1360 1418 1425 1436 1445 2702 2896 2933 2975 2998 3008 3014 3220", "to_the_nearest_spectators_Å": ["H4–H(l) 2.26", "O11–H(l) 2.32", "H9–H(l) 2.35"], "structure_Å": "C1 0.00 0.00 3.54; H2 -0.04 -0.98 4.05; H3 0.41 0.75 4.24; H4 0.68 -0.08 2.67; C5 -1.38 0.41 3.07; H6 -1.73 -0.34 2.32; C7 -2.41 0.54 4.17; H8 -2.10 1.30 4.90; H9 -3.39 0.83 3.76; H10 -2.53 -0.42 4.69; O11 -1.22 1.67 2.38; H12 -2.11 1.96 2.05; H(l) 1.90 -1.97 2.54; H(l) -0.37 3.83 2.50; H(l) -5.32 1.54 2.63"}, "notes": ["CH3CH(CH3)OH* is bound differently on the clean face (O to 1 Ru), so the two faces' values are of unlike states."], "run_times": ["a search for a fragment's layers with the learned potential PET-MAD (136 atoms): 3,846 s on 16 vCPUs (AMD EPYC).", "anneals by molecular dynamics, and relaxations with a learned potential, and not DFT (88 atoms): 125 s on one shared H100.", "relaxations with a learned potential, and not DFT, 2 runs (88 to 100 atoms): 2 to 4 s each on one shared H100.", "rev-vdW-DF2 relaxation of a slab in our DFT code, 9 runs (88 to 100 atoms): 64 to 611 s each on 16 vCPUs (AMD EPYC, Intel Xeon).", "rev-vdW-DF2 single point on a slab in our DFT code, with a search for lower electronic states, 4 runs (88 to 100 atoms): 24 to 877 s each on 16 vCPUs (AMD EPYC, Intel Xeon).", "a search for a fragment's poses with the learned potential PET-MAD (76 atoms): 499 s on 16 vCPUs (AMD EPYC).", "a search for a fragment's poses among spectators with the learned potential PET-MAD (100 atoms): 643 s on 16 vCPUs (Intel Xeon).", "r²SCAN+rVV10 single point on a slab in our DFT code, with a search for lower electronic states, 2 runs (88 to 100 atoms): 147 to 158 s each on 16 vCPUs (AMD EPYC).", "optB88-vdW single point on a slab in our DFT code, with a search for lower electronic states, 2 runs (88 to 100 atoms): 54 to 80 s each on 16 vCPUs (AMD EPYC, Intel Xeon).", "RPBE single point on a slab in our DFT code, with a search for lower electronic states, 2 runs (88 to 100 atoms): 42 to 50 s each on 16 vCPUs (AMD EPYC).", "rev-vdW-DF2 force constants of an adsorbate by finite differences in our DFT code, 2 runs (100 atoms): 542 to 1,426 s each on 16 vCPUs (AMD EPYC, Intel Xeon)."]}